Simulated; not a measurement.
{"formula": "C4H6O4", "space_group": "P2_1/c", "property": "lattice thermal conductivity", "of": {"temperature_K": 600}, "method": {"name": "the phonons' Boltzmann equation with three-phonon, four-phonon and isotope scattering, and wave-like tunnelling between branches, on forces from r²SCAN+rVV10", "program": "The DFT code, phono3py 4.13 and FourPhonon 1.3, with our own scripts for the force constants", "known_error": "In our tests near 300 K, some in PBEsol, crystals that were too anharmonic for this method or had imaginary modes came out at 0.3 to 4 times the measured value."}, "notes": ["An element's sites are numbered in the order in which the structure lists them.", "Wavevectors q are in the reciprocal axes of the conventional cell.", "The remaining notes are on the crystal's structure and ground state.", "In a crystal of molecules, the gap in r²SCAN+rVV10 was typically 35 to 45% narrower than by G₀W₀ in our tests."], "caution": "Some of these results are doubtful; see the notes after them.", "structure": {"cell": {"a": 5.348, "b": 8.669, "c": 4.879, "beta": 95.16}, "sites": [["C", "4e", 0.0847, 0.0674, 0.4751], ["C", "4e", 0.2634, 0.0338, 0.264], ["H", "4e", 0.0248, 0.6691, 0.0959], ["H", "4e", 0.1941, 0.1042, 0.6635], ["H", "4e", 0.4503, 0.618, 0.3973], ["O", "4e", 0.2492, 0.5809, 0.6151], ["O", "4e", 0.4367, 0.1407, 0.2526]], "relaxed_in": "r²SCAN+rVV10", "starting_structure": "a measured one from the Crystallography Open Database"}, "values": {"conductivity_W_per_m_K": null}, "ground_state": {"method": "r²SCAN+rVV10", "program": "dft", "energy_above_hull_meV_per_atom": 96, "magnetic_order": "none"}, "notes_on_the_results": {"notes": ["The conductivity isn't settled, since the calculation gives its phonons a mean width of 37.5% of their frequencies, counting none as over 100%, which is too wide for the method, whose limit is 8%. That width may be the method's error, since the crystal has stiff bonds, with phonons up to 3097 cm⁻¹, and where such bonds swing, as in a molecular ion, this method can overstate four-phonon scattering. Without four-phonon scattering, whose calculated rates are unsure once they are so high, the mean width would be 3.9%. The fitted force constants give no imaginary phonon.", "Much of the heat would pass by tunnelling between modes, which this method overestimates in a crystal of weakly bound layers, chains or molecules. The solution itself came to 2.61 W/(m K), as a mean over directions. That and the figures below may be far off, and count as no values. In our tests, crystals that were too anharmonic mostly came out at 0.4 to 0.9 times their measured conductivities, but CuI at 4 times. The force constants were fitted to the forces in 70 randomly displaced supercells, with Born charges found by perturbation theory with r²SCAN.", "By direction, the solution came to 2.61 W/(m K) along a, 2.33 along b and 2.94 along c, and its principal values are 2.33, 2.47 and 3.04. The lowest lies along b. The lowest isn't settled, since much of it is tunnelling between modes, which this method overestimates across weakly bound layers or chains. The middle principal value, 2.47, may be too high, since 92% of it is tunnelling between modes, which this method overestimates across weakly bound chains or molecules.", "The heat capacity is 3.16 MJ/(m³ K). In displacements as large as classical thermal motion's, the cubic forces are 19% of the harmonic ones. The strongest bonds set that figure, which says little of a loosely held atom. Over all the modes, most of which carry little heat, the phonons' widths are on average 37.5% of their frequencies, and would be 3.9% without four-phonon scattering. Four-phonon collisions make 54% of the scattering of those that carry the heat.", "Half of the heat is carried by phonons below 120 cm⁻¹, and nine tenths below 452, in a spectrum that reaches 3097 and whose widest gap runs from 1747 to 2862. Half is carried by free paths of over 0.95 nm, in modes that hold 2.3% of the heat capacity. Half is carried by phonons that are faster than 3.1 km/s, and half by those that live longer than 0.30 ps. These medians follow whichever modes still carry the heat, so more scattering can raise them.", "By frequency, in steps of 100 cm⁻¹ from zero, the shares of the heat are 48, 8, 13, 9, 13, 1, 2 and 3%, with 2% above 800. By branch, counted from the lowest at each wavevector, the first 6 carry 9, 12, 8, 14, 4 and 2%, and the other 78 together 51%.", "These are the 8 modes with the largest shares of the heat on this mesh of 245 wavevectors, each with its number of equivalent wavevectors, its frequency, speed and lifetime, and their joint share: branch 4 at q = (1/7, 1/5, 0), ×4, 68 cm⁻¹, 8.3 km/s, 0.43 ps, 3.6%; branch 4 at q = (1/7, 0, 0), ×2, 64 cm⁻¹, 9.2 km/s, 0.50 ps, 3.1%; branch 3 at q = (0, 0, 1/7), ×2, 65 cm⁻¹, 9.2 km/s, 0.43 ps, 3.0%; branch 5 at q = (1/7, 2/5, 0), ×4, 80 cm⁻¹, 6.0 km/s, 0.76 ps, 2.6%; branch 2 at q = (0, 1/5, 0), ×2, 23 cm⁻¹, 2.9 km/s, 4.4 ps, 2.2%; branch 4 at q = (0, 2/5, 1/7), ×4, 76 cm⁻¹, 7.7 km/s, 0.30 ps, 1.8%; branch 4 at q = (1/7, 2/5, 2/7), ×4, 86 cm⁻¹, 5.8 km/s, 0.50 ps, 1.5%; branch 2 at q = (1/7, 0, 0), ×2, 25 cm⁻¹, 2.9 km/s, 2.3 ps, 1.4%. The modes nearest Γ also stand for the longer waves that the mesh misses, so their shares, and those of the lowest frequencies, depend on the mesh. The four-phonon rates are sampled at random, so the lifetime and share of a mode that is scattered mostly that way can be far off.", "It would be 53% higher without four-phonon scattering, the same with one isotope of each element, and 1% lower by relaxation times, which treat every collision as resisting the flow. Tunnelling between modes gives 84% of it, or 2.2 W/(m K), which is left out of the shares of the heat above. In grains of 100 nm, whose walls scatter every phonon, it is 2.61 W/(m K), or 100% as much. That includes 2.2 W/(m K) of tunnelling, which was calculated again with the walls' scattering added to the modes' widths. Of the heat in those grains, tunnelling aside, half is carried below 127 cm⁻¹ and nine tenths below 453, and the lowest three branches carry 28%. Tunnelling isn't calculated again for the mean values without four-phonon scattering and with one isotope of each element, but is held at 2.2 W/(m K).", "By the fitted force constants, the lowest optical mode at Γ is 56 cm⁻¹, moving the atoms mostly along c, with 57% of its kinetic energy on O (39% on O1 and 18% on O2) and 39% on C (20% on C2 and 19% on C1); and the lowest mode of the waves that double the cell, at q = (0, 1/2, 0), is 36 cm⁻¹, moving the atoms mostly along c, with 55% of its kinetic energy on O (31% on O1 and 25% on O2) and 40% on C (20% on C2 and 20% on C1). Under 40 cm⁻¹ the fit can be off by tens of cm⁻¹, and can hide a weak instability. A mode can be low because its atoms are heavy, so these shares needn't show which atom is held most loosely.", "At 600 K its phonons are strongly damped. Heat then also shifts their frequencies, which is left out, and can change the value by a third or more. The widths and the four-phonon share may be too high, and the conductivity too low, since the crystal has stiff bonds, with phonons up to 3097 cm⁻¹, and where such bonds swing, as in a molecular ion, this method can overstate four-phonon scattering. Hydrogen's zero-point motion is large, and its effect on the force constants is left out. In our test, r²SCAN gave LiH 1.5 times its measured conductivity, and NaH 3 times a pressed pellet's.", "A separate calculation of its harmonic spectrum, by frozen waves, found no imaginary mode at its own wavevectors.", "The remaining notes are on the crystal's structure and ground state.", "Its volume ends 7% smaller than in the measured structure from which it began. The calculation leaves out thermal and zero-point expansion.", "Learned potentials relaxed some other structures of this formula and put them higher, and DFT didn't calculate them, so one may still be lower."]}, "run_times": {"this_property": ["Drawing of randomly displaced supercells: 4 s on 4 vCPUs (Intel Xeon).", "r²SCAN+rVV10 single point, 74 runs: from 4 s (84 atoms, 2×2×2 k-mesh) to 19 s (112 atoms, 2×2×2 k-mesh) on 16 vCPUs, summing to 9.9 min.", "r²SCAN DFPT permittivity and Born charges with their ground state (28 atoms, 40 k-points, further k-points of its own for the field's response): 7 s on 16 vCPUs (AMD EPYC).", "phono3py and FourPhonon, phonon Boltzmann transport with three-phonon scattering and randomly sampled four-phonon processes, after a fit of force constants to given forces (28 atoms, 245 three-phonon q-points): 13 min on 16 vCPUs (AMD EPYC).", "Together these used 6.1 vCPU-hours."]}}